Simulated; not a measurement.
{"formula": "La2Ti3O9", "space_group": "P2_1", "property": "band gap", "method": {"name": "HSE06, without phonons or spin–orbit coupling, but for the values that name the coupling", "program": "dft"}, "notes": ["Coordinates of k are in the reciprocal axes of the conventional cell."], "caution": "The crystal's structure or ground state is in some doubt; see the notes after the results.", "structure": {"cell": {"a": 8.483, "b": 5.816, "c": 8.754, "beta": 113.82}, "sites": [["La", "2a", 0.2023, 0, 0.0853], ["La", "2a", 0.1789, 0.5117, 0.7419], ["Ti", "2a", 0.0987, 0.4644, 0.3054], ["Ti", "2a", 0.4956, 0.7333, 0.4771], ["Ti", "2a", 0.5263, 0.4358, 0.1853], ["O", "2a", 0.0264, 0.3774, 0.458], ["O", "2a", -0.0048, 0.7453, 0.8542], ["O", "2a", -0.0085, 0.2241, 0.8067], ["O", "2a", 0.3126, 0.3708, 0.031], ["O", "2a", 0.3422, 0.4634, 0.3786], ["O", "2a", 0.3467, 0.9757, 0.3924], ["O", "2a", 0.3276, 0.8672, 0.9081], ["O", "2a", 0.4347, 0.2207, 0.7036], ["O", "2a", 0.4074, 0.704, 0.6656]], "relaxed_in": "r²SCAN", "starting_structure": "a calculated one from the Materials Project"}, "values": {"band_gap_eV": 4.4, "gap_type": "direct", "valence_top_at": "Γ", "conduction_bottom_at": "Γ", "least_direct_gap_eV": 4.4, "band_gap_with_spin_orbit_eV": 4.4}, "ground_state": {"method": "r²SCAN", "program": "dft", "energy_above_hull_meV_per_atom": 90, "band_gap_eV": 3.21, "magnetic_order": "none"}, "notes_on_the_results": {"notes": ["The valence bands are as high at the zone-boundary point k = (0.5, 0, 0), to within 0.01 eV.", "Spin–orbit coupling doesn't change the gap in r²SCAN on this structure, and so is taken not to change HSE06's.", "The remaining notes are on the crystal's structure and ground state.", "The crystal's relaxation moved far from the starting structure.", "Another structure of this formula, one from the Materials Project in space group C2, lies 60 meV per atom below the crystal."], "on_the_method": {"known_error": "In our tests on 35 oxides of early transition metals to which it gave over 4 eV, HSE06's gap was always wider than the measured one, mostly an edge of absorption, by 1.0 eV on average."}}, "run_times": {"this_property": ["HSE06 single point with band energies (28 atoms, 18 k-points, bands at 8 k-points): 36 s on 16 vCPUs (AMD EPYC).", "r²SCAN+SOC single point with band energies (28 atoms, 24 k-points, with a search for the band edges over many further k-points): 2.3 min on 16 vCPUs (AMD EPYC).", "Together these used 46 vCPU-minutes.", "Of these, the runs added for a study of the band edges with spin–orbit coupling (methods run: r²SCAN+SOC) used 37 vCPU-minutes.", "A calculation may also rest on runs that weren't added for it."]}}